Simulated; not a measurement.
{"formula": "MgIn4Sn3", "space_group": "Immm", "property": "Mössbauer parameters", "of": {"nucleus": "119Sn"}, "method": {"name": "r²SCAN", "program": "dft", "known_error": "In our tests its isomer shifts missed 27 measured ones by 0.12 mm/s on average, and its splittings were typically a quarter off, and too large for tin(II)."}, "notes": ["The parameters are for atoms at rest. Velocities are for the γ ray of 23.87 keV. The splitting has the sign of eQVzz, for the excited level's tabulated quadrupole moment Q of −132 mb (Stone, IAEA, INDC(NDS)-0833, 2021). A site's number counts its element's sites in the structure's order.", "The isomer shift is against CaSnO₃ or SnO₂, from the density at the nucleus by a straight line that is fitted to the measured shifts of 27 sites. How well it ranks similar crystals hasn't been tested.", "Spin–orbit coupling is left out, which can move the gradients at and beside In and Sn. In our tests it moved some heavy elements' by next to nothing, and Bi's in Bi₂Se₃ by over half.", "Where the asymmetry is near 1, the signs and Vzz's axis say little.", "The remaining notes are on the crystal's structure and ground state.", "r²SCAN puts grey tin, the reference for Sn, about 0.1 eV per atom too far below white tin, the metal (against the real difference in Mehl et al., arXiv:2010.07168). So a metal's formation energy can be about 0.1 eV too high for each Sn atom, as our fit to measured intermetallics also finds, with a wide scatter. That changes its energy above the hull only where elemental Sn is a competing phase."], "values": {"sites": {"Sn1": {"isomer_shift_mm_per_s": 2.57, "quadrupole_splitting_mm_per_s": 1.57, "Vzz_1e21_V_per_m2": 16.5, "asymmetry": 0.97}, "Sn2": {"isomer_shift_mm_per_s": 2.92, "quadrupole_splitting_mm_per_s": -0.15, "Vzz_1e21_V_per_m2": 1.8, "asymmetry": 0.43, "Vzz_axis": "along b"}}, "mean_isomer_shift_mm_per_s": 2.81}, "structure": {"cell": {"a": 3.234, "b": 5.075, "c": 25.752}, "sites": [["Mg", "2a", 0, 0, 0], ["In", "4j", 0.5, 0, 0.1013], ["In", "4j", 0.5, 0, 0.2233], ["Sn", "2c", 0.5, 0.5, 0], ["Sn", "4j", 0.5, 0, 0.3465]], "relaxed_in": "r²SCAN", "starting_structure": "a calculated one from the Alexandria database"}, "ground_state": {"method": "r²SCAN", "program": "dft", "energy_above_hull_meV_per_atom": 122, "magnetic_order": "none"}, "notes_on_the_results": {"notes": ["At Sn1 the asymmetry is so near 1 that the quadrupole splitting and Vzz have no sign.", "At Sn2, a coarser mesh of k-points changes the quadrupole splitting by 0.03 mm/s.", "By Löwdin's projections, Sn1's valence shell holds 1.71 s and 2.87 p electrons, of which the p orbital along the axis of Vzz holds 0.77 electrons, and the two across it 1.05 each on average; Sn2's valence shell holds 1.62 s and 2.21 p electrons, of which the p orbital along the axis of Vzz holds 0.72 electrons, and the two across it 0.75 each on average. These counts move charge from anions to cations, so they compare only between sites with like neighbours, and to about 0.03 electron. In our tests such counts followed large changes of a gradient, but not always those of about 10%. In a few test crystals an s electron was worth about +3.6 mm/s of shift, and a p electron −0.4."]}, "run_times": {"this_property": ["r²SCAN single point with electric field gradients, 2 runs (8 atoms): 16 s (1,280 k-points) and 17 s (2,352 k-points) on 16 vCPUs (AMD EPYC).", "r²SCAN single point (8 atoms, 480 k-points): 34 s on 4 vCPUs (AMD EPYC).", "Together these used 11 vCPU-minutes."]}}